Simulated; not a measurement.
{"step": "Sc(Me-amd)2* + H* → Sc(Me-amd)* + HMe-amd*", "abbreviations": {"HMe-amd": "N,N'-dimethylacetamidine, C4H10N2", "Me-amd": "N,N'-dimethylacetamidinate, C4H9N2"}, "face": "Al₃Sc(111)", "about": "Part of a network of reactions for the thermal atomic layer deposition of Al3Sc on itself. The slab was cut from the crystal at rev-vdW-DF2's lattice (a = 4.094 Å), and is 7.3 Å thick, with its lowest 50% of atoms held and Al and Sc outermost. In rev-vdW-DF2 it had the lowest surface energy of 9 endings of 5 low-index faces that aren't polar, each in its smallest cell, at chemical potentials midway between those of the film's equilibria with its two neighbouring solids. In rev-vdW-DF2's tests of this slab with Cl, CO and an adatom, a finer k-mesh than the energies' moved an energy of adsorption by up to 0.03 eV (2.3%), a wider cell (where the site was the same) by 0.04 eV (2.8%), and more held layers by 0.11 eV (7.6%), where the percentages are of those energies' mean size.", "method": "Plane-wave PAW DFT in our DFT code. rev-vdW-DF2 made the structures and vibrations, from starts that learned potentials proposed, and r²SCAN+rVV10, optB88-vdW and RPBE are single points on those structures. optB88-vdW is close kin to rev-vdW-DF2, so their agreement shows little, and RPBE has no dispersion, so it binds large fragments too weakly. A star marks what is adsorbed. Each fragment is alone in its cell on a clean face, where a film that grows is crowded and rough. Energies are electronic, with no zero-point energy unless they say so. The slab is Al84Sc28, with its lowest 56 atoms held, in a cell of 2.03 nm² by 25 Å, with a dipole correction. Its k-mesh is 2×2 shifted for structures and 2×2 shifted for energies, which are extrapolated from a Gaussian smearing of 0.2 eV. Each energy had a search for lower electronic states. rev-vdW-DF2's also tested for a magnet, and the other methods have spin only where it found one. Wavenumbers are with the slab held still, so by the reduced mass the stretch of a bond to one of its atoms is too low, by up to about half where that atom is much the lighter. Reactants and products are each at their lowest found, and apart, from runs that aren't among those timed here. Atoms count as bonded within 1.22 times the sum of their covalent radii plus 0.1 Å, and hollows of different stacking aren't told apart.", "search": "The learned potential PET-MAD began 32 scans, and refined the lowest, which it also tried at 24 other places. Another learned potential climbed from 32 copies of the lowest tops. DFT tried 2 of the lowest paths, and a lower one may exist. Moves between sites and conformers are taken to be faster than the step. One calculator jumped between all these structures, which is the likely cause of any warning on its trajectory's energy.", "known_errors": ["Against 15 barriers of small molecules on Ru, Rh, Ir and NiAl, derived from measurements (three are those of functionals that match molecular beams, one of them RPBE), the mean absolute error was 0.41 eV (46% of the mean size) in rev-vdW-DF2, 0.50 (55%) in r²SCAN+rVV10, 0.35 (39%) in optB88-vdW and 0.16 (18%) in RPBE. On average rev-vdW-DF2 put the 7 from the gas 0.56 eV (77%) too low, the 5 splittings on the surface 0.29 eV (31%) too low and the 3 recombinations 0.28 eV (22%) too high. In rev-vdW-DF2, 29 differences between them of over 0.2 eV (0.87 on average) were 58% off, and 86% had the right sign. So rev-vdW-DF2 missed our pass mark (0.2 eV and 25%, with differences under 50% off and 85% right in sign). RPBE met it. Trends between faces are barely tested. No measured case had a halogen, a precursor or a large ligand, or was on Mo or a silicide.", "In all 26 whole reactions that were checked against tabulated enthalpies (of metal halides, carbonyls and RuO₄), all four methods put the way from the gaseous precursor to the film too far uphill, by a mean 1.6 to 1.9 eV a molecule (47% to 57% of the mean size). Their spread doesn't show this error, and how it's shared among the steps is unknown.", "A random 162 steps were searched again on PET-MAD alone, about three times as hard and from another seed. In rev-vdW-DF2 its top was over 0.1 eV lower (about 14% of a typical barrier) in 24, and that much higher in 11. Only 10 of the lower ones were converged saddles that lead to the products, and those were at most 0.5 eV lower.", "As a test of the program alone, VASP made r²SCAN+rVV10 single points on the same structures for 1099 steps of smaller fragments without spin. Its barriers differed from our DFT code's by a mean 0.004 eV (0.6% of their mean size), and by at most 0.03."], "outcome": "The top is a saddle that was converged on DFT's forces, with a negative curvature along its mode. DFT relaxations from its two sides gave the structures before and after it. Those could stop at 0.05 eV/Å, so either may be a shelf and no true minimum.", "top_above_the_reactants_eV": {"r²SCAN+rVV10": 2.25, "optB88-vdW": 2.21, "RPBE": 2.31}, "reaction_energy_eV": {"rev-vdW-DF2": 1.11, "r²SCAN+rVV10": 1.1, "optB88-vdW": 1.22, "RPBE": 1.33, "range": "0.23 eV, 19% of their mean size (0.12 eV without RPBE)", "signs": "agree"}, "rates": {"about": "By transition-state theory, at kT/h over the highest in free energy of the top and the two sides, with no tunnelling, diffusion or count of equivalent paths. Where two fragments meet, a constant is per site, and is to be multiplied by both coverages. The adsorbate's atoms vibrate harmonically on a rigid slab, with imaginary modes and those under 50 cm⁻¹ raised to that, which understates the entropy of what is loosely bound.", "°C": [200, 300, 400], "forward": {"rev-vdW-DF2_zero_point_change_to_the_top_eV": -0.03, "rev-vdW-DF2_prefactor_over_the_top_at_300_°C_per_s": "2.8e+12", "log10_rate_constant_per_s": {"rev-vdW-DF2": [-9.7, -5.8, -3.1], "r²SCAN+rVV10": [-11.3, -7.1, -4.2], "optB88-vdW": [-10.9, -6.8, -3.9], "RPBE": [-11.9, -7.6, -4.6], "range": [2.2, 1.8, 1.5], "range_without_RPBE": [1.6, 1.3, 1.1]}}, "backward": {"rev-vdW-DF2_zero_point_change_to_the_top_eV": -0.18, "rev-vdW-DF2_prefactor_over_the_top_at_300_°C_per_s": "4.7e+13", "log10_rate_constant_per_s": {"rev-vdW-DF2": [4.9, 6.5, 7.6], "r²SCAN+rVV10": [3.2, 5.1, 6.5], "optB88-vdW": [4.9, 6.5, 7.7], "RPBE": [5.0, 6.6, 7.7], "range": [1.8, 1.5, 1.2], "range_without_RPBE": [1.7, 1.4, 1.2]}}}, "in_rev-vdW-DF2": {"apart": {"Sc(Me-amd)2*": "Sc to 3 Al and 1 Sc; N to 1 Sc", "H*": "H to 2 Al and 1 Sc", "Sc(Me-amd)*": "Sc to 3 Al", "HMe-amd*": "N to 1 Al and 1 Sc; C to 1 Al and 1 Sc; N to 1 Sc"}, "along_the_path": {"before": {"eV_against_the_top_on_the_structures_mesh": -1.46, "parting_Sc1–N12_Å": 2.34, "forming_N12–H32_Å": 2.92, "bonded": "Sc to 3 Al and 2 Sc; N to 1 Al; N to 1 Sc (×2); H to 2 Al and 1 Sc"}, "top": {"eV_against_the_top_on_the_structures_mesh": 0.0, "parting_Sc1–N12_Å": 4.11, "forming_N12–H32_Å": 1.31, "bonded": "Sc to 3 Al and 1 Sc; N to 1 Al; N to 1 Sc (×2); H to 1 Sc"}, "after": {"eV_against_the_top_on_the_structures_mesh": -0.15, "parting_Sc1–N12_Å": 4.17, "forming_N12–H32_Å": 1.06, "bonded": "Sc to 3 Al and 1 Sc; N to 1 Al; N to 1 Sc (×2)"}}, "at_the_top": {"bonds_to_the_slab_Å": {"Sc1–Al(s)": [2.69, 2.82, 3.04], "Sc1–Sc(s)": [3.35], "N6–Al(s)": [2.0], "N12–Sc(s)": [2.4], "N27–Sc(s)": [2.49], "H32–Sc(s)": [2.08]}, "own_bonds_Å": {"C2–N6": 1.47, "N6–C7": 1.33, "C7–C8": 1.51, "C7–N12": 1.36, "N12–C13": 1.47, "Sc1–N21": 2.17, "C17–N21": 1.45, "Sc1–C22": 2.61, "N21–C22": 1.32, "C22–C23": 1.5, "Sc1–N27": 2.21, "C22–N27": 1.38, "N27–C28": 1.47, "N12–H32": 1.31}, "bader_charge_e": -0.24, "bader_charges_e": {"Sc1": 1.4, "C2": 0.32, "N6": -1.33, "C7": 0.97, "C8": 0.01, "N12": -1.12, "C13": 0.3, "C17": 0.34, "N21": -1.24, "C22": 0.95, "C23": -0.0, "N27": -1.23, "C28": 0.31}, "work_function_eV": {"clean": 4.43, "with_it": 3.07}, "d_band_centre_of_the_bonded_atoms_when_clean_eV": 1.96, "largest_move_of_a_slab_atom_Å": 0.28, "wavenumbers_cm-1": "1058i 43 52 52 66 76 77 78 87 93 95 123 125 142 148 154 186 193 202 211 216 233 243 246 295 331 338 339 349 426 508 511 540 564 581 588 776 779 877 930 950 992 993 1020 1022 1070 1077 1084 1088 1097 1102 1126 1132 1132 1146 1230 1306 1340 1344 1356 1368 1385 1397 1404 1404 1410 1416 1420 1431 1432 1432 1437 1440 1443 1443 1456 1500 1508 2865 2891 2891 2908 2936 2940 2941 2943 2950 2971 2976 2983 2985 2991 3003 3017 3045 3079", "structure_Å": "Sc1 0.00 0.00 2.06; C2 5.13 0.29 2.90; H3 6.03 0.82 3.27; H4 4.65 -0.22 3.75; H5 5.46 -0.50 2.21; N6 4.22 1.19 2.19; C7 3.52 2.06 2.92; C8 3.60 2.03 4.42; H9 4.63 2.27 4.75; H10 3.38 1.02 4.80; H11 2.92 2.74 4.89; N12 2.79 3.01 2.27; C13 2.08 4.02 3.06; H14 1.21 3.59 3.57; H15 1.71 4.79 2.37; H16 2.73 4.53 3.80; C17 -2.53 -1.73 3.64; H18 -3.14 -0.82 3.58; H19 -3.01 -2.49 3.00; H20 -2.53 -2.09 4.68; N21 -1.18 -1.44 3.16; C22 -0.24 -2.36 3.15; C23 -0.38 -3.71 3.79; H24 0.36 -4.41 3.41; H25 -1.38 -4.12 3.59; H26 -0.27 -3.63 4.89; N27 0.92 -1.97 2.51; C28 2.18 -2.41 3.13; H29 2.23 -2.10 4.19; H30 2.33 -3.50 3.07; H31 3.01 -1.94 2.59; H32 3.58 3.61 1.42; Sc(s) 1.05 -2.49 0.08; Al(s) 1.65 0.31 -0.21; Al(s) -1.22 -0.72 -0.23; Al(s) -0.59 2.20 0.04; Al(s) 4.41 1.20 0.19; Sc(s) 2.18 3.13 -0.04"}}, "notes": ["Whatever has over nine atoms other than H is in a wider cell than the rest. Each energy is taken against its own cell's clean slab."], "run_times": ["a search for a fragment's poses with the learned potential PET-MAD (143 atoms): 1,782 s on 16 vCPUs (AMD EPYC).", "a search for a step's saddles with the learned potential PET-MAD (144 atoms): 6,368 s on 16 vCPUs (AMD EPYC).", "rev-vdW-DF2 search for a saddle and its ends in our DFT code, with the learned potential PET-MAD choosing the steps (144 atoms): 2,478 s on 16 vCPUs (AMD EPYC).", "rev-vdW-DF2 relaxation of a slab in our DFT code (112 atoms): 53 s on 16 vCPUs (AMD EPYC).", "rev-vdW-DF2 single point on a slab in our DFT code, with a search for lower electronic states, 3 runs (112 to 144 atoms): 30 to 324 s each on 16 vCPUs (AMD EPYC).", "r²SCAN+rVV10 single point on a slab in our DFT code, with a search for lower electronic states, 2 runs (112 to 144 atoms): 126 to 154 s each on 16 vCPUs (AMD EPYC).", "optB88-vdW single point on a slab in our DFT code, with a search for lower electronic states, 2 runs (112 to 144 atoms): 43 to 56 s each on 16 vCPUs (AMD EPYC).", "RPBE single point on a slab in our DFT code, with a search for lower electronic states, 2 runs (112 to 144 atoms): 23 to 31 s each on 16 vCPUs (AMD EPYC).", "searches for saddles and their ends with a learned potential, and not DFT (144 atoms): 34 s on one shared H100.", "rev-vdW-DF2 force constants of an adsorbate by finite differences in our DFT code, 6 runs (144 atoms): 569 to 806 s each on 16 vCPUs (AMD EPYC)."]}